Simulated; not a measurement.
{"material": "amorphous Be₀.₉Lu₀.₁O₀.₆₄N₀.₂₇ on GaN", "family": "amorphous insulators on GaN and silicon carbide", "design": {"channel": "GaN", "host": "Be", "guest": "Lu", "share": 0.1, "nitrogen": 0.3}, "what": "one cell of amorphous Be₀.₉Lu₀.₁O₀.₆₄N₀.₂₇", "formula": "Be72Lu8N22O51", "method": "Quenched from the melt with the learned potential PET-MAD, which also gave the vibrations, and relaxed with its cell in r²SCAN (our DFT code). The gap with vibrations is from one snapshot, so its difference from the gap at rest is noisy. A gap is at Γ. It passes over one filled level for every 20 anions, and up to as many empty ones that are spread over fewer than ten atoms. The optical permittivity is from r²SCAN in VASP.", "check_against_measurements": {"summary": "Barriers for holes were compared with 18 photoemission values from three groups, mostly of simple oxides on GaN. A change of insulator within one group's values was 0.63 eV off, against 1.03 eV for predicting no change, but among the metal oxides alone it was hardly better than predicting no change. Barriers for electrons failed the same check (1.6 eV off, no better than no change), and oxynitrides, the interface's own dipole and the other properties are unchecked.", "properties": {"barrier for holes": {"bar": "missed, with an error in a change of 0.63 eV, where 0.5 was allowed and predicting no change gives 1.03", "least_change_taken_as_resolved": "0.65 eV"}}, "failed": {"barrier for electrons": "an error in a change of 1.63 eV, against a bar of 0.50 and 1.60 for predicting no change"}}, "known_limit": "Against 12 measured cases on GaN and SiC, ten of this method's conduction edges were within about 0.8 eV, as often high as low. MgO's was about 3 eV too low, and that of an oxide of Al and Ti 1.5 eV too high. So a change in the barrier for electrons between insulators was no better than predicting none.", "caveats": ["By our own rule, a cell is partly crystallised if its cations' strongest Bragg peak is over half a perfect crystal's. Glassy ones have 0.15 to 0.4 of it, and some lie between.", "The hybrid's gaps of these glasses can miss those of real films by about 2 eV either way. Silica's is 9.9 eV against a measured 8.9 (Afanas'ev and Stesmans, 2000), and MgO's barriers on GaN are 2.3 eV for holes and 0.1 for electrons, against a measured 1.2 and 2.8 (Supardan and colleagues, 2019)."], "quench_ps": 14.7, "partly_crystallised": false, "density_g_cm3": 3.694, "optical_permittivity_zz": 3.299, "gap_ev": {"r2scan": 3.907, "hse06": 4.881, "dielectric_dependent_pbe0": 6.068, "dielectric_dependent_pbe0_with_vibrations": 5.607}, "cations": {"Be": {"anions_around": 3.375, "median_bond_angstrom": 1.633}, "Lu": {"anions_around": 6.875, "median_bond_angstrom": 2.256}}, "largest_force_left_ev_angstrom": 0.051, "structure_from_learned_potential": {"lattice_angstrom": [[11.266, 0.0, 0.0], [0.0, 11.266, 0.0], [0.0, 0.0, 11.266]], "sites_fractional": [["Be", 0.4092, 0.4813, 0.6645], ["Be", 0.3107, 0.1374, 0.7487], ["O", 0.3558, 0.4656, 0.7966], ["O", 0.2304, 0.717, 0.4587], ["N", 0.1627, 0.5793, 0.8876], ["O", 0.201, 0.95, 0.4527], ["O", 0.3801, 0.0456, 0.8269], ["O", 0.7164, 0.2865, 0.6116], ["Be", 0.8123, 0.4085, 0.5849], ["O", 0.3284, 0.1384, 0.0501], ["Be", 0.2725, 0.9798, 0.5746], ["O", 0.6733, 0.306, 0.3841], ["N", 0.0092, 0.6575, 0.1259], ["O", 0.5282, 0.212, 0.1728], ["O", 0.3524, 0.3375, 0.2155], ["Be", 0.2495, 0.2136, 0.9693], ["Be", 0.0169, 0.7875, 0.0322], ["O", 0.4287, 0.3654, 0.0105], ["Be", 0.7702, 0.4878, 0.006], ["N", 0.7853, 0.9161, 0.3675], ["Be", 0.4185, 0.9313, 0.7471], ["Be", 0.7201, 0.6441, 0.5648], ["Be", 0.824, 0.5851, 0.4165], ["Be", 0.7076, 0.2083, 0.4937], ["Be", 0.2587, 0.0809, 0.1611], ["N", 0.749, 0.126, 0.2177], ["Be", 0.3675, 0.4615, 0.4485], ["N", 0.5661, 0.9743, 0.2469], ["Be", 0.79, 0.9672, 0.7399], ["Be", 0.1669, 0.8796, 0.9918], ["Be", 0.3828, 0.0208, 0.9724], ["Lu", 0.4088, 0.723, 0.5517], ["Be", 0.2831, 0.0126, 0.3659], ["O", 0.8912, 0.453, 0.9608], ["O", 0.3426, 0.325, 0.4743], ["N", 0.2556, 0.1173, 0.6188], ["Lu", 0.0617, 0.4932, 0.0328], ["O", 0.4377, 0.6947, 0.3558], ["Be", 0.5736, 0.2963, 0.6697], ["Be", 0.9015, 0.3903, 0.8403], ["Be", 0.965, 0.9468, 0.5978], ["Be", 0.3618, 0.1854, 0.5369], ["Be", 0.5174, 0.5792, 0.3056], ["O", 0.1255, 0.3872, 0.741], ["N", 0.6232, 0.7641, 0.537], ["O", 0.5544, 0.9779, 0.6881], ["O", 0.3896, 0.6532, 0.9557], ["Be", 0.4101, 0.8081, 0.9592], ["N", 0.082, 0.9006, 0.1037], ["Lu", 0.6041, 0.8034, 0.3477], ["Be", 0.5928, 0.5433, 0.6993], ["O", 0.7587, 0.5938, 0.0895], ["Be", 0.4623, 0.66, 0.0808], ["Be", 0.5626, 0.9173, 0.1052], ["Lu", 0.6152, 0.7914, 0.7368], ["Be", 0.4108, 0.3369, 0.8652], ["Be", 0.445, 0.0247, 0.2951], ["Be", 0.0759, 0.1022, 0.3132], ["N", 0.9464, 0.3527, 0.5209], ["Be", 0.6382, 0.2989, 0.9237], ["Be", 0.2958, 0.6933, 0.331], ["O", 0.8179, 0.9354, 0.602], ["O", 0.6426, 0.0835, 0.4962], ["N", 0.7567, 0.873, 0.8393], ["Be", 0.9077, 0.1571, 0.1962], ["Be", 0.1365, 0.8242, 0.4485], ["O", 0.5178, 0.009, 0.0092], ["Be", 0.9924, 0.4788, 0.463], ["O", 0.9003, 0.284, 0.2801], ["O", 0.0791, 0.1748, 0.4343], ["Be", 0.1987, 0.5001, 0.2285], ["O", 0.3058, 0.8969, 0.0063], ["O", 0.2551, 0.5191, 0.3561], ["N", 0.8501, 0.6986, 0.5169], ["Be", 0.7795, 0.1342, 0.0749], ["O", 0.7107, 0.6112, 0.7103], ["Be", 0.7598, 0.0137, 0.4908], ["O", 0.0123, 0.0673, 0.6295], ["Be", 0.7703, 0.8639, 0.9845], ["Be", 0.958, 0.7621, 0.4528], ["Be", 0.024, 0.433, 0.6432], ["Be", 0.6542, 0.5875, 0.1734], ["Be", 0.8358, 0.0577, 0.3343], ["O", 0.506, 0.4684, 0.395], ["Be", 0.2622, 0.6009, 0.9863], ["Be", 0.8683, 0.777, 0.8489], ["N", 0.1582, 0.1611, 0.2132], ["O", 0.876, 0.7741, 0.9915], ["O", 0.293, 0.2494, 0.8407], ["Be", 0.9297, 0.9007, 0.3113], ["O", 0.8386, 0.144, 0.4549], ["O", 0.3477, 0.8815, 0.6345], ["O", 0.6595, 0.6288, 0.3017], ["N", 0.0236, 0.7887, 0.3327], ["Be", 0.0721, 0.686, 0.8408], ["Be", 0.988, 0.6514, 0.2689], ["Be", 0.9665, 0.4129, 0.2724], ["O", 0.5436, 0.2721, 0.8272], ["Be", 0.4133, 0.2521, 0.1114], ["Be", 0.123, 0.2749, 0.1325], ["Be", 0.2073, 0.487, 0.7937], ["N", 0.0958, 0.3989, 0.2091], ["O", 0.3351, 0.541, 0.5636], ["Be", 0.1601, 0.3047, 0.841], ["N", 0.9416, 0.6865, 0.7659], ["Be", 0.9516, 0.721, 0.6297], ["Lu", 0.894, 0.2171, 0.6634], ["Be", 0.8499, 0.5766, 0.7392], ["Be", 0.3289, 0.8535, 0.152], ["Be", 0.1236, 0.117, 0.5617], ["Be", 0.1114, 0.8005, 0.2073], ["N", 0.9344, 0.5351, 0.3414], ["O", 0.7328, 0.5071, 0.5002], ["Be", 0.8297, 0.1553, 0.8941], ["O", 0.6545, 0.4225, 0.9749], ["N", 0.9207, 0.121, 0.0467], ["Lu", 0.4824, 0.2684, 0.3494], ["O", 0.5374, 0.4307, 0.6518], ["Be", 0.0037, 0.013, 0.1263], ["O", 0.4879, 0.1978, 0.6127], ["O", 0.7106, 0.9008, 0.0998], ["Be", 0.6036, 0.1066, 0.1992], ["O", 0.4689, 0.8377, 0.8415], ["O", 0.4726, 0.7953, 0.1008], ["O", 0.782, 0.0971, 0.7759], ["O", 0.711, 0.1894, 0.9678], ["O", 0.9264, 0.2504, 0.8529], ["Be", 0.4065, 0.5952, 0.8316], ["O", 0.2618, 0.5303, 0.1063], ["Be", 0.204, 0.5781, 0.493], ["O", 0.028, 0.8261, 0.5627], ["Be", 0.5494, 0.0758, 0.5908], ["O", 0.324, 0.9757, 0.2309], ["Be", 0.6368, 0.4361, 0.434], ["N", 0.3851, 0.1068, 0.3986], ["Lu", 0.5846, 0.0743, 0.8508], ["O", 0.2489, 0.7574, 0.2175], ["Be", 0.874, 0.6684, 0.0807], ["N", 0.8828, 0.4412, 0.7124], ["O", 0.0974, 0.8004, 0.9088], ["Be", 0.7663, 0.8218, 0.5158], ["O", 0.0847, 0.5334, 0.5497], ["Be", 0.5417, 0.4439, 0.0454], ["Be", 0.7131, 0.9655, 0.228], ["N", 0.124, 0.2791, 0.9833], ["Lu", 0.2034, 0.2974, 0.3471], ["N", 0.5119, 0.5422, 0.1469], ["N", 0.961, 0.0359, 0.268], ["O", 0.4839, 0.6315, 0.7248], ["Be", 0.9982, 0.2122, 0.9683], ["Be", 0.7644, 0.2521, 0.2943], ["Be", 0.3764, 0.4497, 0.1307], ["Be", 0.948, 0.2427, 0.4284]]}, "structure_after_r2scan": {"lattice_angstrom": [[11.346, 0.008, -0.13], [0.008, 11.241, 0.125], [-0.13, 0.125, 11.185]], "sites_fractional": [["Be", 0.4095, 0.4797, 0.6655], ["Be", 0.3081, 0.1382, 0.7483], ["O", 0.3546, 0.4667, 0.7962], ["O", 0.2316, 0.7187, 0.4583], ["N", 0.1627, 0.5812, 0.882], ["O", 0.1969, 0.954, 0.4451], ["O", 0.3804, 0.0461, 0.8247], ["O", 0.7165, 0.2872, 0.6115], ["Be", 0.8128, 0.411, 0.5849], ["O", 0.3287, 0.1373, 0.051], ["Be", 0.2731, 0.9834, 0.5682], ["O", 0.676, 0.3087, 0.3804], ["N", 0.0116, 0.6568, 0.1259], ["O", 0.5292, 0.2147, 0.1746], ["O", 0.3515, 0.3355, 0.215], ["Be", 0.2494, 0.213, 0.9692], ["Be", 0.0166, 0.7895, 0.0331], ["O", 0.4267, 0.3646, 0.0101], ["Be", 0.769, 0.4846, 0.0074], ["N", 0.7874, 0.9167, 0.3715], ["Be", 0.4175, 0.9328, 0.744], ["Be", 0.7199, 0.6448, 0.5644], ["Be", 0.8273, 0.5838, 0.4193], ["Be", 0.7093, 0.2107, 0.4932], ["Be", 0.2582, 0.0767, 0.1587], ["N", 0.7497, 0.1249, 0.2189], ["Be", 0.3693, 0.4624, 0.4474], ["N", 0.5669, 0.9753, 0.2488], ["Be", 0.7886, 0.9665, 0.742], ["Be", 0.1664, 0.8809, 0.9915], ["Be", 0.3831, 0.0218, 0.971], ["Lu", 0.4091, 0.7248, 0.5496], ["Be", 0.2829, 0.0149, 0.3604], ["O", 0.8893, 0.4507, 0.9626], ["O", 0.3437, 0.3261, 0.4735], ["N", 0.2555, 0.1199, 0.6161], ["Lu", 0.0623, 0.4943, 0.0307], ["O", 0.4374, 0.6926, 0.354], ["Be", 0.5752, 0.2979, 0.6651], ["Be", 0.8994, 0.3908, 0.8409], ["Be", 0.9661, 0.9466, 0.6015], ["Be", 0.3626, 0.1868, 0.5368], ["Be", 0.5168, 0.5777, 0.3035], ["O", 0.1261, 0.3879, 0.7387], ["N", 0.6246, 0.7644, 0.5345], ["O", 0.5524, 0.9792, 0.6845], ["O", 0.3872, 0.6546, 0.9546], ["Be", 0.4085, 0.8089, 0.9578], ["N", 0.0833, 0.9031, 0.1037], ["Lu", 0.6015, 0.7995, 0.3442], ["Be", 0.5928, 0.5449, 0.7027], ["O", 0.759, 0.5914, 0.0888], ["Be", 0.4594, 0.6589, 0.0814], ["Be", 0.5619, 0.917, 0.1073], ["Lu", 0.6135, 0.7937, 0.7352], ["Be", 0.4095, 0.3351, 0.865], ["Be", 0.4465, 0.0237, 0.2969], ["Be", 0.0788, 0.096, 0.3201], ["N", 0.9476, 0.353, 0.523], ["Be", 0.6349, 0.2962, 0.926], ["Be", 0.2943, 0.6858, 0.3298], ["O", 0.8195, 0.9354, 0.6056], ["O", 0.6445, 0.0859, 0.4949], ["N", 0.7515, 0.8732, 0.8433], ["Be", 0.9094, 0.1575, 0.199], ["Be", 0.1371, 0.8251, 0.4447], ["O", 0.5171, 0.0093, 0.0098], ["Be", 0.9946, 0.4778, 0.4612], ["O", 0.9003, 0.284, 0.2787], ["O", 0.0762, 0.1763, 0.4354], ["Be", 0.2008, 0.4975, 0.2264], ["O", 0.3049, 0.8969, 0.0045], ["O", 0.2576, 0.5255, 0.3522], ["N", 0.8508, 0.6978, 0.5166], ["Be", 0.7805, 0.1357, 0.0769], ["O", 0.7102, 0.6121, 0.7111], ["Be", 0.7603, 0.0153, 0.4927], ["O", 0.0142, 0.0672, 0.6325], ["Be", 0.7678, 0.8631, 0.9899], ["Be", 0.9597, 0.7598, 0.4537], ["Be", 0.0236, 0.4339, 0.6432], ["Be", 0.6536, 0.5865, 0.1703], ["Be", 0.8383, 0.057, 0.3365], ["O", 0.5069, 0.4671, 0.3955], ["Be", 0.2616, 0.6016, 0.9829], ["Be", 0.8643, 0.7782, 0.8528], ["N", 0.1615, 0.154, 0.2179], ["O", 0.8755, 0.7764, 0.996], ["O", 0.2901, 0.2487, 0.8397], ["Be", 0.9306, 0.8998, 0.3133], ["O", 0.8387, 0.1454, 0.4549], ["O", 0.3473, 0.8831, 0.6298], ["O", 0.6568, 0.6269, 0.2983], ["N", 0.0248, 0.787, 0.3329], ["Be", 0.0702, 0.6893, 0.8399], ["Be", 0.9893, 0.6503, 0.2693], ["Be", 0.9669, 0.4125, 0.2706], ["O", 0.5389, 0.2695, 0.8301], ["Be", 0.4121, 0.2512, 0.1129], ["Be", 0.1251, 0.2709, 0.1345], ["Be", 0.2067, 0.4889, 0.7893], ["N", 0.0966, 0.3962, 0.2099], ["O", 0.3369, 0.5408, 0.562], ["Be", 0.159, 0.3049, 0.8405], ["N", 0.9374, 0.6908, 0.7693], ["Be", 0.9476, 0.7256, 0.6321], ["Lu", 0.8946, 0.2154, 0.6649], ["Be", 0.849, 0.579, 0.7394], ["Be", 0.3292, 0.8517, 0.1521], ["Be", 0.122, 0.1195, 0.5636], ["Be", 0.1125, 0.8001, 0.2075], ["N", 0.9327, 0.5343, 0.3395], ["O", 0.7337, 0.508, 0.5], ["Be", 0.8298, 0.155, 0.8964], ["O", 0.653, 0.4187, 0.9788], ["N", 0.9207, 0.1244, 0.0502], ["Lu", 0.4844, 0.2677, 0.3525], ["O", 0.5379, 0.4326, 0.6553], ["Be", 0.0048, 0.0143, 0.1293], ["O", 0.4917, 0.201, 0.6067], ["O", 0.7087, 0.8982, 0.105], ["Be", 0.6043, 0.1081, 0.1987], ["O", 0.4691, 0.8389, 0.8412], ["O", 0.4722, 0.794, 0.103], ["O", 0.7842, 0.0954, 0.7779], ["O", 0.7112, 0.1869, 0.9668], ["O", 0.9245, 0.2513, 0.8542], ["Be", 0.4046, 0.596, 0.8307], ["O", 0.2619, 0.5283, 0.1033], ["Be", 0.2051, 0.5794, 0.4939], ["O", 0.027, 0.8278, 0.5631], ["Be", 0.5483, 0.0772, 0.5849], ["O", 0.3275, 0.9732, 0.2301], ["Be", 0.6401, 0.4383, 0.4292], ["N", 0.3874, 0.1034, 0.401], ["Lu", 0.5847, 0.0716, 0.8495], ["O", 0.2483, 0.7556, 0.2155], ["Be", 0.8749, 0.6657, 0.0821], ["N", 0.8845, 0.445, 0.7118], ["O", 0.0947, 0.8019, 0.9103], ["Be", 0.7679, 0.823, 0.5105], ["O", 0.0868, 0.534, 0.5476], ["Be", 0.5403, 0.4406, 0.046], ["Be", 0.7132, 0.9658, 0.2322], ["N", 0.1248, 0.2784, 0.9836], ["Lu", 0.2044, 0.2923, 0.3493], ["N", 0.5114, 0.5392, 0.1455], ["N", 0.9618, 0.0349, 0.2714], ["O", 0.4849, 0.6333, 0.727], ["Be", 0.9979, 0.2142, 0.9704], ["Be", 0.7661, 0.2504, 0.2957], ["Be", 0.3753, 0.4474, 0.128], ["Be", 0.9482, 0.2444, 0.4287]]}, "run_times": ["r²SCAN and HSE06 on the channel's crystal in our DFT code (4 atoms): 11 s on 16 vCPUs (Intel Xeon).", "melt, quench and vibrations of the glass with PET-MAD, 6 runs (153 atoms): 3,536 to 4,282 s each on 4 vCPUs (AMD EPYC).", "r²SCAN relaxation of the glass in our DFT code, 6 runs (153 atoms): 124 to 313 s each on 16 vCPUs (AMD EPYC, Intel Xeon).", "levels of the glass in our DFT code, once with HSE06 and twice with dielectric-dependent PBE0, 6 runs (153 atoms): 223 to 587 s each on 16 vCPUs (AMD EPYC).", "melt and quench of the insulator on the channel with PET-MAD, 10 runs (329 atoms): 925 to 2,318 s each on 16 vCPUs (AMD EPYC, Intel Xeon).", "r²SCAN relaxation of the stack in our DFT code, 10 runs (419 atoms): 372 to 817 s each on 16 vCPUs (AMD EPYC)."]}